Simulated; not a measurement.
{"material": "CaAl₂ on InAlAs₂(001)", "family": "metallic compounds on III–V and II–VI semiconductors", "design": {"semiconductor": "InAlAs2", "face": "(001)", "contact": "CaAl2"}, "name": "CaAl₂ on InAlAs₂(001)", "semiconductor": "InAlAs2", "semiconductor_face": "(001)", "contact": "CaAl2", "contact_structure": "relaxed from COD 1010450", "contact_space_group": "Fd-3m", "spin": "none, so any magnetic order is left out", "terminating_element": null, "segregated_element": null, "method": "Periodic cells of alternating semiconductor and contact, each with two interfaces and its own orientation of the contact, which takes the strain. The learned potential PET-MAD chose each cell's endings and arrangement. Our DFT code then relaxed all but the semiconductor's middle in r²SCAN (PAW, 480 eV). A barrier joins r²SCAN's Fermi level to the bulk's HSE06 band edges through the electrostatic potential in that middle, with spin–orbit coupling in the valence edge. It and the interface energy are means of the cell's two interfaces. The interface energy is against the bulk semiconductor and the strained contact, whose strain energy is the learned potential's, at the chemical potentials given, which are in the middle of any range that is left free, and against the pure element for any added atoms. That with no reservoir has each cell at the potentials that favour it least, of those that the two crystals allow with the difference between the two mixed elements held as given. A relaxation has settled once its forces are under 0.12 eV/Å and the next step promises under 0.03 eV, or once they are under 0.35 eV/Å and two steps have gained under 0.03 eV.", "check_against_measurements": {"summary": "This method failed its comparison with measurements on such contacts. Against 47 published barriers of cleanly laid contacts on III–V crystals, nearly all pure metals and two on an antimony-covered face, it was 0.30 eV off (root mean square), and 0.19 eV too low on average. The difference between two contacts on one crystal was 0.22 eV off, which is worse than the 0.17 eV of predicting none, though the difference between two semiconductors under one metal did beat that. These compounds, the ordered alloys and interface energies are unchecked. So these values are this method's, and aren't known to be a real contact's.", "properties": {}}, "notes": ["arsenic's chemical potential is against its layers as r²SCAN relaxed them, which lie much further apart than in grey arsenic", "every interface is clean and at 0 K; the search lets the outer 3 to 4 Å of each crystal mix, which for a reactive metal can take up most or all of the contact, as that may be only 11 Å thick", "the search is short and can miss the lowest arrangement, and the barriers have no image lowering or band bending", "the k-mesh is shifted to leave out the zone's centre, so states at a band's very edge aren't sampled; a negative barrier means that the Fermi level lies in the band, and its size is rough", "VASP supplied the band edges' small steps from the k-mesh to the true extrema, and the spin–orbit shift", "the two mixed elements' chemical potentials differ as the energies of formation of InAs and AlAs do, or as nearly as the contact allows", "InAlAs₂ is an ordered crystal, which stands for the alloy with equal parts"], "caution": "Some of these results are doubtful; see the notes after them.", "electron_barrier_eV": 0.16, "hole_barrier_eV": 1.2, "hse06_band_gap_eV": 1.36, "interface_energy_J_per_m2": -0.54, "interface_energy_with_no_reservoir_J_per_m2": -0.47, "values_are": "means over the cells", "cells_without_a_result": 0, "barrier_standard_error_eV": 0.12, "barrier_standard_error_is": "from the difference between a cell's two interfaces", "chemical_potentials_against_the_elements_eV": {"In": -0.04, "Al": -0.51, "As": -0.71, "Ca": -0.07}, "cells": [{"contact_face": "(311)", "contact_strains_percent": [4.1, -5.8], "area_angstrom2": 51.8, "formula": "Al31As27Ca15In12", "electron_barrier_eV": -0.02, "hole_barrier_eV": 1.38, "interface_energy_J_per_m2": -0.75, "rough_electron_barriers_at_the_semiconductors_upper_and_lower_faces_from_the_field_in_its_middle_eV": [-0.11, 0.06], "k_mesh": [6, 4, 1], "largest_force_eV_per_angstrom": 0.087, "relaxation_settled": true, "thickest_mixed_layer_angstrom": 3.3, "contact_atoms": 34, "contact_atoms_over_3.6_angstrom_from_the_semiconductors": 19, "structure_from_the_learned_potential": {"lattice_angstrom": [[4.156, 4.156, 0.0], [-8.311, 4.156, 0.0], [-2.41, 0.35, 39.324]], "species": ["Ca", "Al", "Al", "Al", "Ca", "Al", "Al", "As", "Ca", "Ca", "Ca", "As", "As", "In", "In", "In", "Ca", "As", "As", "As", "Al", "Al", "Al", "As", "As", "As", "In", "In", "In", "As", "As", "As", "Al", "Al", "Al", "As", "As", "As", "In", "In", "In", "As", "As", "As", "Al", "Al", "Al", "As", "As", "As", "In", "In", "In", "As", "As", "As", "Al", "Al", "Al", "Ca", "As", "Ca", "As", "Ca", "As", "Al", "Al", "Ca", "Al", "Al", "Al", "Ca", "Al", "Ca", "Al", "Al", "Al", "Ca", "Al", "Ca", "Al", "Al", "Al", "Ca", "Al"], "cartesian_positions_angstrom": [[-0.851, 5.146, -16.345], [2.196, 4.198, -16.14], [-4.094, 4.241, -16.145], [0.113, 2.099, -16.114], [-3.097, 7.398, -15.918], [-2.298, 2.427, -14.972], [-5.865, 6.042, -14.812], [-1.882, 6.318, -13.395], [0.15, 4.088, -13.227], [-3.985, 4.271, -12.902], [0.243, 0.201, -12.906], [-2.002, 2.026, -12.491], [2.34, 2.322, -12.311], [-2.057, 6.276, -10.454], [-2.073, 3.37, -10.141], [-6.18, 5.017, -10.06], [2.087, 4.184, -9.885], [0.001, 2.095, -8.772], [-4.087, 2.077, -8.722], [-4.172, 6.248, -8.679], [-4.144, 4.157, -7.289], [0.003, 0.013, -7.233], [-0.007, 4.17, -7.246], [-6.222, 4.154, -5.929], [2.073, 4.158, -5.915], [-2.077, 4.157, -5.924], [-2.078, 6.233, -4.298], [-6.233, 6.233, -4.298], [-2.078, 2.078, -4.298], [-4.156, 2.078, -2.695], [-4.156, 6.233, -2.695], [0.0, 2.078, -2.695], [-4.156, 4.156, -1.348], [0.0, 0.0, -1.348], [0.0, 4.156, -1.348], [-6.233, 4.156, 0.0], [2.078, 4.156, 0.0], [-2.078, 4.156, 0.0], [-2.078, 6.233, 1.603], [-6.233, 6.233, 1.603], [-2.078, 2.078, 1.603], [-4.156, 2.078, 3.206], [-4.156, 6.233, 3.206], [0.0, 2.078, 3.206], [-4.156, 4.156, 4.554], [0.0, 0.0, 4.554], [0.0, 4.156, 4.554], [-6.228, 4.054, 5.923], [2.072, 4.202, 5.947], [-2.079, 4.196, 5.904], [-6.219, 6.181, 7.384], [-2.191, 2.175, 7.522], [-1.955, 6.177, 7.618], [-0.007, 2.176, 8.993], [-4.163, 6.065, 9.036], [-4.102, 2.061, 9.479], [3.758, 4.106, 10.009], [1.05, 3.938, 10.424], [-4.505, 4.286, 10.746], [-1.695, 2.273, 11.647], [-6.859, 4.205, 11.661], [-1.236, 5.973, 12.676], [0.629, 3.831, 12.848], [-4.881, 6.93, 13.034], [-3.519, 4.162, 13.099], [0.723, 1.418, 13.615], [-5.75, 4.108, 14.893], [-1.042, 3.24, 15.353], [-0.088, 0.235, 15.865], [2.035, 2.293, 15.958], [-4.289, 2.247, 15.992], [-3.249, 5.597, 16.141], [1.649, 4.76, 17.052], [-5.9, 4.019, 18.1], [-2.892, 3.076, 18.246], [-4.958, 7.208, 18.337], [-0.841, 5.126, 18.279], [0.114, 2.124, 18.543], [-3.266, 5.498, 19.556], [1.651, 4.76, 20.378], [-3.634, 7.94, 20.792], [-1.57, 3.831, 20.773], [-5.7, 5.878, 20.793], [-4.765, 2.855, 21.097], [0.124, 2.117, 21.753]]}, "structure_relaxed_in_r2scan": {"lattice_angstrom": [[4.156, 4.156, 0.0], [-8.311, 4.156, 0.0], [-2.459, 0.36, 39.269]], "species": ["Ca", "Al", "Al", "Al", "Ca", "Al", "Al", "As", "Ca", "Ca", "Ca", "As", "As", "In", "In", "In", "Ca", "As", "As", "As", "Al", "Al", "Al", "As", "As", "As", "In", "In", "In", "As", "As", "As", "Al", "Al", "Al", "As", "As", "As", "In", "In", "In", "As", "As", "As", "Al", "Al", "Al", "As", "As", "As", "In", "In", "In", "As", "As", "As", "Al", "Al", "Al", "Ca", "As", "Ca", "As", "Ca", "As", "Al", "Al", "Ca", "Al", "Al", "Al", "Ca", "Al", "Ca", "Al", "Al", "Al", "Ca", "Al", "Ca", "Al", "Al", "Al", "Ca", "Al"], "cartesian_positions_angstrom": [[-0.816, 5.114, -16.355], [2.23, 4.183, -16.151], [-4.06, 4.229, -16.196], [0.129, 2.074, -16.126], [-3.069, 7.383, -15.906], [-2.249, 2.381, -14.957], [-5.886, 6.066, -14.829], [-1.878, 6.31, -13.282], [0.147, 4.059, -13.248], [-3.988, 4.269, -12.945], [0.251, 0.216, -12.942], [-2.014, 2.0, -12.445], [2.341, 2.323, -12.28], [-2.068, 6.294, -10.416], [-2.079, 3.367, -10.127], [-6.22, 5.041, -10.029], [2.097, 4.202, -9.952], [-0.018, 2.102, -8.676], [-4.087, 2.071, -8.685], [-4.202, 6.262, -8.639], [-4.156, 4.159, -7.294], [-0.008, 0.015, -7.22], [-0.014, 4.174, -7.235], [-6.228, 4.153, -5.905], [2.065, 4.16, -5.89], [-2.091, 4.16, -5.9], [-2.078, 6.233, -4.298], [-6.233, 6.233, -4.298], [-2.078, 2.078, -4.298], [-4.156, 2.078, -2.695], [-4.156, 6.233, -2.695], [0.0, 2.078, -2.695], [-4.156, 4.156, -1.348], [0.0, 0.0, -1.348], [0.0, 4.156, -1.348], [-6.233, 4.156, 0.0], [2.078, 4.156, 0.0], [-2.078, 4.156, 0.0], [-2.078, 6.233, 1.603], [-6.233, 6.233, 1.603], [-2.078, 2.078, 1.603], [-4.156, 2.078, 3.206], [-4.156, 6.233, 3.206], [0.0, 2.078, 3.206], [-4.156, 4.156, 4.554], [0.0, 0.0, 4.554], [0.0, 4.156, 4.554], [-6.23, 4.05, 5.894], [2.071, 4.214, 5.924], [-2.078, 4.204, 5.875], [-6.22, 6.177, 7.375], [-2.184, 2.199, 7.532], [-1.951, 6.174, 7.629], [0.002, 2.19, 8.975], [-4.178, 6.063, 9.007], [-4.093, 2.064, 9.431], [3.788, 4.118, 9.976], [1.072, 3.962, 10.4], [-4.498, 4.28, 10.717], [-1.631, 2.26, 11.727], [-6.855, 4.233, 11.641], [-1.173, 6.03, 12.737], [0.687, 3.852, 12.814], [-4.83, 6.908, 13.087], [-3.448, 4.206, 12.958], [0.761, 1.407, 13.668], [-5.851, 4.067, 15.028], [-1.005, 3.251, 15.42], [-0.102, 0.172, 15.892], [2.086, 2.311, 15.976], [-4.282, 2.29, 16.075], [-3.257, 5.566, 16.173], [1.644, 4.755, 17.105], [-5.911, 4.017, 18.167], [-2.843, 3.078, 18.248], [-4.957, 7.207, 18.338], [-0.842, 5.082, 18.25], [0.145, 2.099, 18.512], [-3.272, 5.484, 19.544], [1.627, 4.769, 20.372], [-3.676, 7.916, 20.784], [-1.58, 3.807, 20.736], [-5.677, 5.902, 20.799], [-4.771, 2.835, 21.033], [0.136, 2.12, 21.682]]}}, {"contact_face": "(100)", "contact_strains_percent": [4.1, 4.1], "area_angstrom2": 69.1, "formula": "Al44As36Ca20In16", "electron_barrier_eV": 0.33, "hole_barrier_eV": 1.03, "interface_energy_J_per_m2": -0.49, "rough_electron_barriers_at_the_semiconductors_upper_and_lower_faces_from_the_field_in_its_middle_eV": [0.19, 0.46], "k_mesh": [4, 4, 1], "largest_force_eV_per_angstrom": 0.063, "relaxation_settled": true, "thickest_mixed_layer_angstrom": 1.3, "contact_atoms": 48, "contact_atoms_over_3.6_angstrom_from_the_semiconductors": 32, "structure_from_the_learned_potential": {"lattice_angstrom": [[8.311, 0.0, 0.0], [0.0, 8.311, 0.0], [-3.24, -1.899, 41.092]], "species": ["Al", "Al", "Al", "Al", "Ca", "Ca", "Al", "Al", "Al", "Al", "As", "As", "As", "As", "Ca", "Ca", "Ca", "Ca", "In", "In", "In", "In", "As", "As", "As", "As", "Al", "Al", "Al", "Al", "As", "As", "As", "As", "In", "In", "In", "In", "As", "As", "As", "As", "Al", "Al", "Al", "Al", "As", "As", "As", "As", "In", "In", "In", "In", "As", "As", "As", "As", "Al", "Al", "Al", "Al", "As", "As", "As", "As", "In", "In", "In", "In", "As", "As", "As", "As", "Al", "Al", "Al", "Al", "As", "As", "As", "As", "Ca", "Ca", "Ca", "Ca", "Al", "Al", "Al", "Al", "Ca", "Ca", "Al", "Al", "Al", "Al", "Ca", "Ca", "Al", "Al", "Al", "Al", "Ca", "Ca", "Al", "Al", "Al", "Al", "Ca", "Ca", "Al", "Al", "Al", "Al", "Ca", "Ca"], "cartesian_positions_angstrom": [[6.074, 2.612, -16.299], [1.919, 6.768, -16.299], [8.171, 4.691, -16.147], [4.015, 0.535, -16.147], [3.029, 3.72, -15.125], [7.185, -0.436, -15.125], [1.921, 0.656, -14.38], [6.076, 4.811, -14.38], [8.281, 2.594, -14.398], [4.126, 6.749, -14.398], [6.271, 2.782, -12.846], [2.115, 6.938, -12.846], [2.0, 2.696, -12.608], [6.156, 6.852, -12.608], [4.2, 0.811, -11.922], [0.045, 4.966, -11.921], [8.265, 0.818, -11.585], [4.109, 4.973, -11.584], [2.046, 3.342, -9.784], [6.202, 7.498, -9.785], [2.121, 7.563, -9.817], [6.276, 3.406, -9.816], [4.174, 2.016, -8.753], [0.018, 6.17, -8.75], [8.298, 2.036, -8.678], [4.143, 6.191, -8.676], [0.007, -0.073, -7.271], [0.003, 4.119, -7.252], [4.159, 8.278, -7.252], [4.162, 4.077, -7.271], [6.243, 0.001, -5.916], [6.233, 4.159, -5.913], [2.078, 0.003, -5.913], [2.088, 4.156, -5.916], [6.233, 6.233, -4.298], [6.233, 2.078, -4.298], [2.078, 6.233, -4.298], [2.078, 2.078, -4.298], [0.0, 6.233, -2.695], [0.0, 2.078, -2.695], [4.156, 6.233, -2.695], [4.156, 2.078, -2.695], [0.0, 0.0, -1.348], [0.0, 4.156, -1.348], [4.156, 8.311, -1.348], [4.156, 4.156, -1.348], [6.233, 0.0, 0.0], [6.233, 4.156, 0.0], [2.078, 0.0, 0.0], [2.078, 4.156, 0.0], [6.233, 6.233, 1.603], [6.233, 2.078, 1.603], [2.078, 6.233, 1.603], [2.078, 2.078, 1.603], [0.0, 6.233, 3.206], [0.0, 2.078, 3.206], [4.156, 6.233, 3.206], [4.156, 2.078, 3.206], [0.0, 0.0, 4.554], [0.0, 4.156, 4.554], [4.156, 8.311, 4.554], [4.156, 4.156, 4.554], [6.233, -0.007, 5.916], [6.234, 4.151, 5.91], [2.078, -0.005, 5.912], [2.077, 4.148, 5.917], [2.104, 6.231, 7.504], [6.259, 2.075, 7.502], [2.041, 2.068, 7.51], [6.197, 6.224, 7.507], [-0.003, 6.218, 9.076], [4.155, 2.062, 9.076], [4.15, 6.217, 9.17], [8.302, 2.062, 9.17], [4.179, 4.073, 10.461], [8.297, 4.206, 10.462], [0.025, 8.229, 10.462], [4.14, 0.05, 10.462], [6.243, 4.158, 11.969], [2.087, 0.003, 11.971], [2.065, 4.139, 12.073], [6.221, 8.294, 12.071], [8.302, 2.058, 12.619], [4.146, 6.214, 12.618], [4.227, 2.102, 13.227], [0.071, 6.257, 13.227], [2.886, 6.96, 15.367], [4.912, 4.892, 15.351], [0.757, 0.736, 15.35], [7.041, 2.805, 15.366], [1.829, 3.858, 15.818], [5.985, 8.014, 15.817], [2.908, 0.79, 16.969], [0.721, 6.902, 16.963], [7.063, 4.946, 16.969], [4.876, 2.746, 16.963], [3.9, 5.919, 18.122], [8.056, 1.764, 18.121], [4.945, 0.721, 18.957], [0.789, 4.877, 18.957], [7.006, 6.963, 18.958], [2.851, 2.807, 18.958], [5.977, 3.84, 19.987], [1.821, 7.996, 19.987], [7.016, 0.73, 20.977], [2.86, 4.885, 20.978], [4.944, 6.966, 20.962], [0.788, 2.81, 20.962], [8.062, 5.924, 21.895], [3.906, 1.768, 21.895], [0.765, 0.723, 22.947], [4.92, 4.878, 22.947], [2.854, 6.945, 22.948], [7.01, 2.79, 22.948], [1.811, 3.826, 23.87], [5.967, 7.981, 23.87]]}, "structure_relaxed_in_r2scan": {"lattice_angstrom": [[8.311, 0.0, 0.0], [0.0, 8.311, 0.0], [-3.257, -1.892, 41.06]], "species": ["Al", "Al", "Al", "Al", "Ca", "Ca", "Al", "Al", "Al", "Al", "As", "As", "As", "As", "Ca", "Ca", "Ca", "Ca", "In", "In", "In", "In", "As", "As", "As", "As", "Al", "Al", "Al", "Al", "As", "As", "As", "As", "In", "In", "In", "In", "As", "As", "As", "As", "Al", "Al", "Al", "Al", "As", "As", "As", "As", "In", "In", "In", "In", "As", "As", "As", "As", "Al", "Al", "Al", "Al", "As", "As", "As", "As", "In", "In", "In", "In", "As", "As", "As", "As", "Al", "Al", "Al", "Al", "As", "As", "As", "As", "Ca", "Ca", "Ca", "Ca", "Al", "Al", "Al", "Al", "Ca", "Ca", "Al", "Al", "Al", "Al", "Ca", "Ca", "Al", "Al", "Al", "Al", "Ca", "Ca", "Al", "Al", "Al", "Al", "Ca", "Ca", "Al", "Al", "Al", "Al", "Ca", "Ca"], "cartesian_positions_angstrom": [[6.083, 2.605, -16.321], [1.928, 6.76, -16.321], [8.166, 4.667, -16.238], [4.01, 0.512, -16.238], [3.023, 3.73, -15.156], [7.179, -0.425, -15.156], [1.934, 0.621, -14.429], [6.09, 4.777, -14.429], [8.29, 2.592, -14.447], [4.134, 6.748, -14.447], [6.269, 2.73, -12.896], [2.114, 6.886, -12.895], [2.017, 2.66, -12.652], [6.173, 6.816, -12.652], [4.193, 0.77, -11.935], [0.038, 4.926, -11.935], [8.283, 0.794, -11.629], [4.127, 4.95, -11.628], [2.047, 3.317, -9.816], [6.203, 7.473, -9.816], [2.113, 7.472, -9.861], [6.269, 3.316, -9.862], [4.159, 2.051, -8.694], [0.004, 6.207, -8.693], [8.308, 2.049, -8.644], [4.152, 6.204, -8.644], [-0.0, -0.052, -7.259], [-0.004, 4.135, -7.256], [4.152, 8.291, -7.257], [4.155, 4.103, -7.259], [6.232, 0.007, -5.892], [6.231, 4.163, -5.892], [2.075, 0.007, -5.892], [2.077, 4.162, -5.892], [6.233, 6.233, -4.298], [6.233, 2.078, -4.298], [2.078, 6.233, -4.298], [2.078, 2.078, -4.298], [0.0, 6.233, -2.695], [0.0, 2.078, -2.695], [4.156, 6.233, -2.695], [4.156, 2.078, -2.695], [0.0, 0.0, -1.348], [0.0, 4.156, -1.348], [4.156, 8.311, -1.348], [4.156, 4.156, -1.348], [6.233, 0.0, 0.0], [6.233, 4.156, 0.0], [2.078, 0.0, 0.0], [2.078, 4.156, 0.0], [6.233, 6.233, 1.603], [6.233, 2.078, 1.603], [2.078, 6.233, 1.603], [2.078, 2.078, 1.603], [0.0, 6.233, 3.206], [0.0, 2.078, 3.206], [4.156, 6.233, 3.206], [4.156, 2.078, 3.206], [0.0, 0.0, 4.554], [0.0, 4.156, 4.554], [4.156, 8.311, 4.554], [4.156, 4.156, 4.554], [6.232, -0.01, 5.917], [6.232, 4.149, 5.91], [2.076, -0.006, 5.911], [2.076, 4.146, 5.918], [2.101, 6.229, 7.522], [6.256, 2.073, 7.521], [2.036, 2.063, 7.528], [6.192, 6.219, 7.527], [-0.008, 6.213, 9.078], [4.148, 2.057, 9.078], [4.142, 6.213, 9.175], [8.297, 2.057, 9.175], [4.165, 4.061, 10.481], [8.293, 4.206, 10.486], [0.01, 8.217, 10.481], [4.137, 0.051, 10.486], [6.227, 4.147, 11.985], [2.071, -0.008, 11.986], [2.055, 4.127, 12.057], [6.21, 8.283, 12.057], [8.293, 2.047, 12.65], [4.138, 6.202, 12.65], [4.246, 2.107, 13.34], [0.09, 6.262, 13.34], [2.905, 6.995, 15.379], [4.934, 4.892, 15.372], [0.779, 0.736, 15.372], [7.061, 2.839, 15.379], [1.853, 3.881, 15.858], [6.009, 8.037, 15.858], [2.949, 0.836, 16.919], [0.728, 6.885, 16.92], [7.105, 4.991, 16.919], [4.884, 2.73, 16.92], [3.914, 5.929, 18.121], [8.07, 1.773, 18.121], [4.967, 0.716, 18.923], [0.812, 4.872, 18.923], [7.001, 6.99, 18.921], [2.845, 2.835, 18.921], [5.992, 3.856, 19.942], [1.836, 8.012, 19.942], [7.024, 0.734, 20.97], [2.869, 4.89, 20.97], [4.96, 6.98, 20.942], [0.804, 2.824, 20.942], [8.073, 5.936, 21.832], [3.918, 1.78, 21.832], [0.748, 0.729, 22.908], [4.903, 4.885, 22.908], [2.855, 6.92, 22.908], [7.01, 2.765, 22.908], [1.818, 3.823, 23.83], [5.974, 7.979, 23.83]]}}, {"contact_face": "(111)", "contact_strains_percent": [4.1, 0.2], "area_angstrom2": 86.3, "formula": "Al59As45Ca27In20", "electron_barrier_eV": 0.18, "hole_barrier_eV": 1.18, "interface_energy_J_per_m2": -0.37, "rough_electron_barriers_at_the_semiconductors_upper_and_lower_faces_from_the_field_in_its_middle_eV": [-0.14, 0.51], "k_mesh": [6, 2, 1], "largest_force_eV_per_angstrom": 0.059, "relaxation_settled": true, "thickest_mixed_layer_angstrom": 1.5, "contact_atoms": 66, "contact_atoms_over_3.6_angstrom_from_the_semiconductors": 44, "structure_from_the_learned_potential": {"lattice_angstrom": [[4.156, 4.156, 0.0], [-12.467, 8.311, 0.0], [-6.372, 1.54, 42.132]], "species": ["Al", "Al", "Al", "Al", "Al", "Al", "Al", "Al", "Al", "Ca", "Ca", "Ca", "Al", "Al", "Al", "As", "As", "As", "As", "As", "Ca", "Ca", "Ca", "Ca", "Ca", "In", "In", "In", "In", "In", "As", "As", "As", "As", "As", "Al", "Al", "Al", "Al", "Al", "As", "As", "As", "As", "As", "In", "In", "In", "In", "In", "As", "As", "As", "As", "As", "Al", "Al", "Al", "Al", "Al", "As", "As", "As", "As", "As", "In", "In", "In", "In", "In", "As", "As", "As", "As", "As", "Al", "Al", "Al", "Al", "Al", "As", "As", "As", "As", "As", "In", "In", "In", "In", "In", "As", "As", "As", "As", "As", "Al", "Al", "Al", "Al", "Al", "Ca", "As", "As", "As", "As", "As", "Ca", "Ca", "Ca", "Al", "Al", "Ca", "Al", "Ca", "Ca", "Al", "Al", "Al", "Al", "Al", "Al", "Al", "Al", "Al", "Ca", "Ca", "Ca", "Al", "Al", "Al", "Ca", "Ca", "Ca", "Al", "Al", "Al", "Al", "Al", "Al", "Al", "Al", "Al", "Ca", "Ca", "Ca", "Al", "Al", "Al", "Ca", "Ca", "Ca"], "cartesian_positions_angstrom": [[1.475, 3.526, -16.83], [-0.6, 1.46, -16.785], [-7.408, 8.384, -16.742], [-10.394, 9.15, -16.72], [-9.581, 6.245, -16.684], [-1.951, 6.94, -16.645], [-3.302, 2.057, -16.601], [-4.735, 7.682, -16.511], [-4.0, 4.886, -16.468], [-1.113, 4.19, -14.896], [-8.43, 11.209, -14.873], [-6.753, 5.414, -14.762], [-9.141, 8.055, -14.7], [-4.139, 3.146, -14.309], [-6.294, 8.766, -14.272], [-10.325, 6.782, -12.886], [-1.96, 7.224, -12.812], [2.08, 3.05, -12.535], [-2.217, 3.046, -12.532], [-6.252, 7.141, -12.389], [-4.051, 5.297, -11.86], [-0.053, 1.108, -11.898], [0.02, 5.189, -11.619], [-8.418, 9.242, -11.691], [-8.28, 5.077, -11.541], [2.109, 3.328, -9.792], [-10.463, 7.576, -9.875], [-2.105, 3.548, -9.716], [-1.967, 7.643, -9.787], [-6.254, 7.655, -9.587], [-4.105, 6.179, -8.766], [-0.03, 2.0, -8.789], [0.039, 6.207, -8.701], [-8.376, 6.221, -8.692], [-8.295, 10.338, -8.687], [-8.323, 8.268, -7.222], [-4.132, 4.128, -7.25], [-4.14, 8.26, -7.285], [-0.02, -0.041, -7.269], [0.016, 4.082, -7.304], [-10.411, 8.32, -5.9], [-6.225, 4.164, -5.912], [-6.22, 8.31, -5.908], [2.071, 4.152, -5.911], [-2.05, 4.158, -5.91], [-6.233, 10.389, -4.298], [-2.078, 6.233, -4.298], [-6.233, 6.233, -4.298], [-10.389, 10.389, -4.298], [-2.078, 2.078, -4.298], [-8.311, 6.233, -2.695], [0.0, 6.233, -2.695], [-4.156, 6.233, -2.695], [-8.311, 10.389, -2.695], [0.0, 2.078, -2.695], [-8.311, 8.311, -1.348], [-4.156, 4.156, -1.348], [-4.156, 8.311, -1.348], [0.0, 0.0, -1.348], [0.0, 4.156, -1.348], [-10.389, 8.311, 0.0], [-6.233, 4.156, 0.0], [-6.233, 8.311, 0.0], [2.078, 4.156, 0.0], [-2.078, 4.156, 0.0], [-6.233, 10.389, 1.603], [-2.078, 6.233, 1.603], [-6.233, 6.233, 1.603], [-10.389, 10.389, 1.603], [-2.078, 2.078, 1.603], [-8.311, 6.233, 3.206], [0.0, 6.233, 3.206], [-4.156, 6.233, 3.206], [-8.311, 10.389, 3.206], [0.0, 2.078, 3.206], [-8.311, 8.311, 4.554], [-4.156, 4.156, 4.554], [-4.156, 8.311, 4.554], [0.0, 0.0, 4.554], [0.0, 4.156, 4.554], [-10.384, 8.307, 5.906], [-6.247, 4.124, 5.927], [-6.234, 8.292, 5.93], [2.088, 4.198, 5.944], [-2.081, 4.132, 5.92], [-2.082, 6.191, 7.493], [-6.33, 6.196, 7.493], [-10.316, 10.398, 7.466], [-6.253, 10.39, 7.481], [-1.985, 2.112, 7.574], [-4.234, 6.15, 9.146], [0.148, 2.154, 9.151], [-8.379, 6.212, 9.151], [-0.007, 6.267, 9.165], [-8.277, 10.39, 9.153], [-4.485, 8.251, 10.446], [-12.285, 8.367, 10.44], [-8.388, 8.307, 10.502], [-4.675, 4.139, 10.553], [0.433, 4.2, 10.582], [-2.05, 5.603, 11.266], [-2.56, 8.302, 11.92], [2.404, 4.414, 11.951], [-6.391, 8.235, 12.007], [-10.319, 8.355, 12.057], [-3.582, 3.756, 12.805], [-8.473, 10.661, 12.99], [0.246, 2.278, 13.007], [-8.242, 6.139, 13.175], [-1.478, 7.416, 14.096], [-1.743, 4.594, 14.236], [-4.528, 6.415, 14.274], [-6.665, 8.811, 14.427], [1.2, 5.458, 14.458], [-10.026, 8.107, 14.945], [1.817, 2.577, 16.262], [-0.275, 0.479, 16.281], [-6.462, 4.557, 16.278], [-0.861, 3.183, 16.291], [-7.934, 10.189, 16.334], [-5.049, 9.426, 16.352], [-7.228, 7.226, 16.369], [-3.689, 3.929, 16.376], [-1.635, 6.048, 16.479], [-4.41, 6.666, 17.995], [1.155, 5.298, 18.006], [-9.965, 8.066, 18.144], [-2.084, 4.357, 18.614], [-9.055, 11.327, 18.595], [-7.642, 5.729, 18.633], [-1.165, 7.613, 19.197], [0.215, 2.074, 19.196], [-6.73, 8.983, 19.164], [-0.468, 4.82, 20.889], [-7.407, 11.754, 20.942], [-6.025, 6.221, 20.878], [-3.243, 5.513, 20.864], [2.3, 4.142, 20.913], [-8.799, 6.902, 20.922], [-2.543, 2.731, 20.9], [-9.472, 9.695, 20.929], [-3.965, 8.273, 20.885], [-1.171, 7.585, 22.535], [0.258, 2.05, 22.617], [-6.713, 8.974, 22.618], [1.131, 5.295, 23.221], [-9.928, 8.062, 23.236], [-4.396, 6.655, 23.138], [-2.1, 4.366, 23.737], [-8.98, 11.275, 23.847], [-7.669, 5.75, 23.771]]}, "structure_relaxed_in_r2scan": {"lattice_angstrom": [[4.156, 4.156, 0.0], [-12.467, 8.311, 0.0], [-6.363, 1.584, 41.976]], "species": ["Al", "Al", "Al", "Al", "Al", "Al", "Al", "Al", "Al", "Ca", "Ca", "Ca", "Al", "Al", "Al", "As", "As", "As", "As", "As", "Ca", "Ca", "Ca", "Ca", "Ca", "In", "In", "In", "In", "In", "As", "As", "As", "As", "As", "Al", "Al", "Al", "Al", "Al", "As", "As", "As", "As", "As", "In", "In", "In", "In", "In", "As", "As", "As", "As", "As", "Al", "Al", "Al", "Al", "Al", "As", "As", "As", "As", "As", "In", "In", "In", "In", "In", "As", "As", "As", "As", "As", "Al", "Al", "Al", "Al", "Al", "As", "As", "As", "As", "As", "In", "In", "In", "In", "In", "As", "As", "As", "As", "As", "Al", "Al", "Al", "Al", "Al", "Ca", "As", "As", "As", "As", "As", "Ca", "Ca", "Ca", "Al", "Al", "Ca", "Al", "Ca", "Ca", "Al", "Al", "Al", "Al", "Al", "Al", "Al", "Al", "Al", "Ca", "Ca", "Ca", "Al", "Al", "Al", "Ca", "Ca", "Ca", "Al", "Al", "Al", "Al", "Al", "Al", "Al", "Al", "Al", "Ca", "Ca", "Ca", "Al", "Al", "Al", "Ca", "Ca", "Ca"], "cartesian_positions_angstrom": [[1.447, 3.512, -16.812], [-0.62, 1.444, -16.786], [-7.435, 8.342, -16.666], [-10.441, 9.165, -16.673], [-9.6, 6.179, -16.58], [-1.964, 6.902, -16.602], [-3.317, 2.034, -16.597], [-4.716, 7.619, -16.498], [-3.981, 4.878, -16.472], [-1.172, 4.221, -14.897], [-8.458, 11.234, -14.839], [-6.719, 5.405, -14.766], [-9.157, 8.015, -14.678], [-4.142, 3.2, -14.324], [-6.309, 8.812, -14.273], [-10.337, 6.844, -12.834], [-1.959, 7.202, -12.835], [2.104, 3.044, -12.484], [-2.205, 3.035, -12.52], [-6.232, 7.161, -12.394], [-4.07, 5.29, -11.82], [-0.033, 1.11, -11.848], [0.026, 5.183, -11.633], [-8.397, 9.245, -11.673], [-8.272, 5.095, -11.53], [2.101, 3.304, -9.773], [-10.441, 7.6, -9.817], [-2.103, 3.525, -9.707], [-1.973, 7.616, -9.778], [-6.25, 7.66, -9.566], [-4.105, 6.17, -8.749], [-0.03, 2.014, -8.736], [0.042, 6.186, -8.692], [-8.356, 6.213, -8.681], [-8.284, 10.348, -8.682], [-8.303, 8.272, -7.245], [-4.13, 4.123, -7.273], [-4.149, 8.261, -7.308], [-0.02, -0.027, -7.277], [0.012, 4.091, -7.306], [-10.401, 8.32, -5.9], [-6.227, 4.162, -5.913], [-6.217, 8.31, -5.896], [2.071, 4.156, -5.9], [-2.057, 4.158, -5.9], [-6.233, 10.389, -4.298], [-2.078, 6.233, -4.298], [-6.233, 6.233, -4.298], [-10.389, 10.389, -4.298], [-2.078, 2.078, -4.298], [-8.311, 6.233, -2.695], [0.0, 6.233, -2.695], [-4.156, 6.233, -2.695], [-8.311, 10.389, -2.695], [0.0, 2.078, -2.695], [-8.311, 8.311, -1.348], [-4.156, 4.156, -1.348], [-4.156, 8.311, -1.348], [0.0, 0.0, -1.348], [0.0, 4.156, -1.348], [-10.389, 8.311, 0.0], [-6.233, 4.156, 0.0], [-6.233, 8.311, 0.0], [2.078, 4.156, 0.0], [-2.078, 4.156, 0.0], [-6.233, 10.389, 1.603], [-2.078, 6.233, 1.603], [-6.233, 6.233, 1.603], [-10.389, 10.389, 1.603], [-2.078, 2.078, 1.603], [-8.311, 6.233, 3.206], [0.0, 6.233, 3.206], [-4.156, 6.233, 3.206], [-8.311, 10.389, 3.206], [0.0, 2.078, 3.206], [-8.311, 8.311, 4.554], [-4.156, 4.156, 4.554], [-4.156, 8.311, 4.554], [0.0, 0.0, 4.554], [0.0, 4.156, 4.554], [-10.379, 8.299, 5.889], [-6.247, 4.118, 5.922], [-6.233, 8.293, 5.921], [2.087, 4.195, 5.934], [-2.078, 4.132, 5.909], [-2.072, 6.183, 7.523], [-6.322, 6.192, 7.507], [-10.322, 10.388, 7.479], [-6.239, 10.388, 7.507], [-1.992, 2.108, 7.589], [-4.236, 6.152, 9.157], [0.149, 2.139, 9.137], [-8.363, 6.205, 9.164], [0.002, 6.273, 9.167], [-8.278, 10.391, 9.156], [-4.479, 8.242, 10.477], [-12.277, 8.37, 10.442], [-8.38, 8.305, 10.517], [-4.661, 4.139, 10.568], [0.393, 4.18, 10.592], [-2.014, 5.607, 11.336], [-2.542, 8.308, 11.932], [2.4, 4.413, 11.909], [-6.392, 8.258, 12.017], [-10.307, 8.35, 12.053], [-3.564, 3.763, 12.815], [-8.484, 10.684, 13.02], [0.211, 2.274, 13.022], [-8.214, 6.14, 13.209], [-1.411, 7.405, 14.153], [-1.8, 4.566, 14.341], [-4.513, 6.426, 14.303], [-6.65, 8.805, 14.474], [1.214, 5.408, 14.486], [-10.012, 8.13, 14.981], [1.841, 2.562, 16.323], [-0.237, 0.477, 16.334], [-6.475, 4.584, 16.274], [-0.779, 3.147, 16.275], [-7.942, 10.231, 16.32], [-5.042, 9.484, 16.345], [-7.277, 7.226, 16.357], [-3.7, 3.952, 16.364], [-1.632, 6.061, 16.486], [-4.433, 6.697, 17.956], [1.156, 5.3, 17.971], [-9.982, 8.104, 18.128], [-2.075, 4.334, 18.596], [-9.059, 11.328, 18.601], [-7.651, 5.729, 18.615], [-1.16, 7.609, 19.185], [0.224, 2.069, 19.206], [-6.737, 8.978, 19.144], [-0.484, 4.834, 20.839], [-7.42, 11.767, 20.901], [-6.014, 6.239, 20.814], [-3.248, 5.524, 20.807], [2.294, 4.147, 20.893], [-8.819, 6.914, 20.859], [-2.556, 2.744, 20.854], [-9.484, 9.695, 20.88], [-3.977, 8.276, 20.811], [-1.194, 7.617, 22.443], [0.225, 2.074, 22.547], [-6.723, 9.003, 22.536], [1.091, 5.324, 23.132], [-9.953, 8.05, 23.158], [-4.413, 6.678, 23.039], [-2.107, 4.375, 23.69], [-8.989, 11.259, 23.762], [-7.665, 5.758, 23.666]]}}], "notes_on_the_results": {"notes": ["at electron barriers under 0.08 eV the Fermi level is inside r²SCAN's own conduction band, whose electrons may hold the barrier up", "in 1 of its 3 cells the two crystals have mixed, so the interface isn't abrupt: the barrier there is that of the mixed layer found, and not of the contact's own crystal and face, and the interface energy includes the heat of that reaction, as far as this thin cell and short search let it go", "the search could add or remove atoms at the chemical potentials given, as if from a reservoir, and the interface energy includes what that gained; had the two crystals been their only source, with pure elements left over or the alloy's proportions shifted, the same cells would give −0.47 J/m², or less if those elements reacted in turn", "along (001) this ordered alloy is a stack of pure planes, and the search tried only three of each face's four endings, so which parent compound's layer meets the contact, and a surplus of up to a plane, may come from that limit or from only a slight preference"]}, "run_times": ["structure search with the learned potential PET-MAD, 3 runs (85 to 151 atoms): 245 to 672 s each on 16 vCPUs (AMD EPYC, Intel Xeon).", "r²SCAN relaxation in our DFT code, 3 runs (85 to 151 atoms): 71 to 244 s each on 16 vCPUs (AMD EPYC, Intel Xeon).", "r²SCAN single point in our DFT code (85 atoms): 253 s on 16 vCPUs (AMD EPYC).", "r²SCAN single point in our DFT code, 2 runs (116 to 151 atoms): 170 to 263 s each on 16 vCPUs (AMD EPYC)."]}